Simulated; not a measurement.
{"series": "Ca through openings in monolayer 1T-HfSe₂", "what_changes": "the opening", "about": "These values are gathered from the members' own records, and the series may have further members that aren't given here. A pair of members is compared in the methods that have both. The methods disagree on it if two put it in opposite orders, each by more than any stated margin, and it's otherwise too close to tell if one is within that margin. Signs are counted likewise. A percentage is null where the mean size is within the margin. Agreement between methods doesn't show that they're right.", "quantities": [{"quantity": "the barrier for one neutral atom to pass through, from where it lands on the upper face (0 where it falls into the opening; a low one can hide a deep trap, as it leaves out the energy to get away), in eV", "methods_and_checks": ["Plane-wave PAW DFT in our DFT code, on a neutral, free-standing sheet. r²SCAN+rVV10 (in TaS₂ and NbS₂, rev-vdW-DF2) relaxed the minima and paths, which the learned potential PET-MAD-S 1.6 proposed, and the other functionals are single points at its structures. The barriers are unchecked, as we found no measured one for a metal's passage through a known opening. Against related measurements, mostly on supported sheets or bulk crystals, r²SCAN+rVV10 missed two of our marks. Taking a top under the free atom's energy plus 0.3 eV as passable, it gave 4 of 5 reported outcomes (3 of them inferred with DFT's help), but not the only one that was blocked, Au at bilayer silica. For K on graphene it gave a binding 46% (0.46 eV) stronger, and a height just over 7% lower, than those on graphite, against marks of 25% and 7%. It met our marks on 6 bond lengths in graphene's holes (1.2% off on average; 4 are EXAFS fits of N-doped carbon powders) and on adatoms' sites and magnetism (5 of 6 right, but not Co's site). The search can miss a lower path or minimum. A second one, with other random starts and twice the effort, moved 5 of 58 random cases' barriers by over 0.1 eV: one down by 0.4 eV (53%), and four up by 8 to 14%. Another learned potential led DFT to a barrier over 0.1 eV lower in 2 of 27 (by 4 to 5%), and to such a deeper minimum in 1 of 28 (by 7% of its binding). Cells about twice as large moved 10 barriers by 0.05 eV on average (1.5% of their mean, but 45% of the smallest), and their binding energies by up to 7%, though the cases that depend most on the k-mesh weren't among them. In 4 cases VASP, on the same structures, differed by up to 0.02 eV in the barrier (at most 8%) and up to 0.13 eV in the binding energy (29% of that one)."], "members": [{"member": "no defect", "note": "The finer k-mesh moved r²SCAN+rVV10's binding energy from 3.74 to 3.46 eV, so it probably depends on the cell's size too. On that mesh the guest leaves a band partly filled, which at this coverage costs an energy that a lone atom wouldn't pay. The finer k-mesh moved r²SCAN+rVV10's barrier from 3.92 to 4.52 eV, so it probably depends on the cell's size too. On that mesh the guest leaves a band partly filled, which at this coverage costs an energy that a lone atom wouldn't pay.", "r²SCAN+rVV10": 4.52, "HSE06+rVV10": 4.47, "rev-vdW-DF2": 3.95, "RPBE": 3.93}, {"member": "one Se vacancy in the upper face", "note": "The finer k-mesh moved r²SCAN+rVV10's barrier from 2.96 to 3.30 eV, so it probably depends on the cell's size too. On that mesh the guest leaves a band partly filled, which at this coverage costs an energy that a lone atom wouldn't pay.", "r²SCAN+rVV10": 3.3, "HSE06+rVV10": 3.29, "rev-vdW-DF2": 2.8, "RPBE": 2.99}, {"member": "two Se vacancies, one in each face and as close as they can be", "note": "In r²SCAN+rVV10 the cell's moment is 2 μB at the upper landing and 0 at the top, so the barrier assumes that the spin changes freely on the way. The finer k-mesh moved r²SCAN+rVV10's barrier from 1.32 to 1.64 eV, so it probably depends on the cell's size too. On that mesh the guest leaves a band partly filled, which at this coverage costs an energy that a lone atom wouldn't pay. ", "r²SCAN+rVV10": 1.64, "HSE06+rVV10": 1.61, "rev-vdW-DF2": 1.26, "RPBE": 1.66}], "agreement": {"margin": 0.1, "all methods": {"on_each_member's_sign": {"agree": 3, "disagree": 0}, "on_each_pair's_order": {"agree": 3, "disagree": 0}}, "HSE06+rVV10 against r²SCAN+rVV10": {"on_each_member's_sign": {"agree": 3, "disagree": 0}, "on_each_pair's_order": {"agree": 3, "disagree": 0}, "mean_difference": -0.03, "mean_absolute_difference_as_percent_of_the_mean_size": 1.0, "mean_absolute_difference_in_changes_between_members_as_percent_of_their_mean_size": 1.4}, "rev-vdW-DF2 against r²SCAN+rVV10": {"on_each_member's_sign": {"agree": 3, "disagree": 0}, "on_each_pair's_order": {"agree": 3, "disagree": 0}, "mean_difference": -0.483, "mean_absolute_difference_as_percent_of_the_mean_size": 15.3, "mean_absolute_difference_in_changes_between_members_as_percent_of_their_mean_size": 6.6}, "RPBE against r²SCAN+rVV10": {"on_each_member's_sign": {"agree": 3, "disagree": 0}, "on_each_pair's_order": {"agree": 3, "disagree": 0}, "mean_difference": -0.293, "mean_absolute_difference_as_percent_of_the_mean_size": 9.7, "mean_absolute_difference_in_changes_between_members_as_percent_of_their_mean_size": 21.2}}}, {"quantity": "the atom's binding energy in the deepest minimum that was found at the opening with the sheet's atoms in their places, from the free atom (positive where it binds), in eV", "methods_and_checks": ["Plane-wave PAW DFT in our DFT code, on a neutral, free-standing sheet. r²SCAN+rVV10 (in TaS₂ and NbS₂, rev-vdW-DF2) relaxed the minima and paths, which the learned potential PET-MAD-S 1.6 proposed, and the other functionals are single points at its structures. The barriers are unchecked, as we found no measured one for a metal's passage through a known opening. Against related measurements, mostly on supported sheets or bulk crystals, r²SCAN+rVV10 missed two of our marks. Taking a top under the free atom's energy plus 0.3 eV as passable, it gave 4 of 5 reported outcomes (3 of them inferred with DFT's help), but not the only one that was blocked, Au at bilayer silica. For K on graphene it gave a binding 46% (0.46 eV) stronger, and a height just over 7% lower, than those on graphite, against marks of 25% and 7%. It met our marks on 6 bond lengths in graphene's holes (1.2% off on average; 4 are EXAFS fits of N-doped carbon powders) and on adatoms' sites and magnetism (5 of 6 right, but not Co's site). The search can miss a lower path or minimum. A second one, with other random starts and twice the effort, moved 5 of 58 random cases' barriers by over 0.1 eV: one down by 0.4 eV (53%), and four up by 8 to 14%. Another learned potential led DFT to a barrier over 0.1 eV lower in 2 of 27 (by 4 to 5%), and to such a deeper minimum in 1 of 28 (by 7% of its binding). Cells about twice as large moved 10 barriers by 0.05 eV on average (1.5% of their mean, but 45% of the smallest), and their binding energies by up to 7%, though the cases that depend most on the k-mesh weren't among them. In 4 cases VASP, on the same structures, differed by up to 0.02 eV in the barrier (at most 8%) and up to 0.13 eV in the binding energy (29% of that one)."], "members": [{"member": "no defect", "note": "The finer k-mesh moved r²SCAN+rVV10's binding energy from 3.74 to 3.46 eV, so it probably depends on the cell's size too. On that mesh the guest leaves a band partly filled, which at this coverage costs an energy that a lone atom wouldn't pay. The finer k-mesh moved r²SCAN+rVV10's barrier from 3.92 to 4.52 eV, so it probably depends on the cell's size too. On that mesh the guest leaves a band partly filled, which at this coverage costs an energy that a lone atom wouldn't pay.", "r²SCAN+rVV10": 3.46, "HSE06+rVV10": 3.09, "rev-vdW-DF2": 3.23, "RPBE": 2.76}, {"member": "one Se vacancy in the upper face", "note": "In r²SCAN+rVV10 a minimum away from the opening lies 0.14 eV deeper. The finer k-mesh moved r²SCAN+rVV10's barrier from 2.96 to 3.30 eV, so it probably depends on the cell's size too. On that mesh the guest leaves a band partly filled, which at this coverage costs an energy that a lone atom wouldn't pay.", "r²SCAN+rVV10": 3.26, "HSE06+rVV10": 3.07, "rev-vdW-DF2": 2.85, "RPBE": 2.48}, {"member": "two Se vacancies, one in each face and as close as they can be", "note": "The finer k-mesh moved r²SCAN+rVV10's barrier from 1.32 to 1.64 eV, so it probably depends on the cell's size too. On that mesh the guest leaves a band partly filled, which at this coverage costs an energy that a lone atom wouldn't pay. ", "r²SCAN+rVV10": 3.14, "HSE06+rVV10": 2.92, "rev-vdW-DF2": 2.76, "RPBE": 2.4}], "agreement": {"margin": 0.1, "all methods": {"on_each_member's_sign": {"agree": 3, "disagree": 0}, "on_each_pair's_order": {"agree": 1, "disagree": 0, "too_close_to_tell": 2}}, "HSE06+rVV10 against r²SCAN+rVV10": {"on_each_member's_sign": {"agree": 3, "disagree": 0}, "on_each_pair's_order": {"agree": 2, "disagree": 0, "too_close_to_tell": 1}, "mean_difference": -0.26, "mean_absolute_difference_as_percent_of_the_mean_size": 7.9, "mean_absolute_difference_in_changes_between_members_as_percent_of_their_mean_size": 56.3}, "rev-vdW-DF2 against r²SCAN+rVV10": {"on_each_member's_sign": {"agree": 3, "disagree": 0}, "on_each_pair's_order": {"agree": 2, "disagree": 0, "too_close_to_tell": 1}, "mean_difference": -0.34, "mean_absolute_difference_as_percent_of_the_mean_size": 10.3, "mean_absolute_difference_in_changes_between_members_as_percent_of_their_mean_size": 56.2}, "RPBE against r²SCAN+rVV10": {"on_each_member's_sign": {"agree": 3, "disagree": 0}, "on_each_pair's_order": {"agree": 2, "disagree": 0, "too_close_to_tell": 1}, "mean_difference": -0.74, "mean_absolute_difference_as_percent_of_the_mean_size": 22.5, "mean_absolute_difference_in_changes_between_members_as_percent_of_their_mean_size": 25.0}}}]}